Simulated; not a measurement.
{"film": "amorphous In–Ga–Sn–Zn oxide (In:Ga:Sn:Zn = 2:1:1:2)", "defect": "one H in an oxygen vacancy", "series": "Single H atoms in oxygen vacancies in amorphous In–Ga–Sn–Zn oxide (In:Ga:Sn:Zn = 2:1:1:2), from site to site", "method": "Plane-wave PAW DFT in our DFT code, at the one k-point (¼, ¼, ¼) and at the film's own fixed lattice. r²SCAN found the structures, with the middle of a smooth cutoff at 330 eV in the searches and then at 540 eV. HSE06, DD-PBE0 and HISS are single points at those structures, at 510 eV. DD-PBE0 has 1/ε∞ = 0.259 of exact exchange, by the film's calculated ε∞, and HISS is a double range-separated hybrid. An even number of electrons was relaxed without spin, and then tested for a lower magnetic state in r²SCAN, but in the hybrids only at saddles with a narrow gap. \"HSE06, relaxed\" is no single point, but has each structure converged again in HSE06. At each charge DFT relaxed starting structures about the site, and for a full shell that stayed there a learned potential proposed more. The lowest form at the site was taken, which needn't be the lowest in the cell. Where hops were searched, it then settled, step by step, into any lower minimum that it reaches with its electrons kept, either over less than 0.2 eV or, if that minimum is no hop away, by a way no higher than its lowest hop. Values are for the settled form unless they say otherwise. Only forms with the H on metal were searched, and a hydroxyl beside trapped electrons may lie lower, as one did by 1.1 eV in r²SCAN in a cell of amorphous SnO₂. Further electrons count as the defect's if a metal within 4.2 Å of the H has a good share of them, so their trap may be a new bond beside it. Some starts at −1 moved metals, an O or the H by 1 to 3 Å to make room for one, and how fast such a form arises is unknown. The learned potential followed up only the first round of those starts, and only where that gave a new or lower form. A formation energy has the Fermi level at the conduction edge, counts O from ½O₂ and H from ½H₂ at rest, and has Kumagai and Oba's correction for a charge's images. A level (q/q′) is the Fermi level at which those charges tie. Levels are counted from the same method's conduction edge in the perfect cell, with its atoms at rest, so a negative one is in the gap and a positive one in the band. That edge is at Γ, from a 2×2×2 mesh. Electrons that spread over more than a quarter of the atoms are the band's, and give no value. Atoms' shares and charges, lengths and harmonic wavenumbers are r²SCAN's. A free energy adds the ideal gas and three modes for each atom that comes or goes, and no other change in the film's vibrations or edges. To see whether the glass itself had relaxed, each full shell's form was undone, with any missing O put back in the best of up to 25 holes. A form one hop away wasn't, and may include such a gain. It's the end of one of the lowest few hops, and others may end lower. A metal counts as bonded to O and to H within 2.65 and 2.45 Å for In, 2.35 and 2.2 Å for Ga, 2.6 and 2.35 Å for Sn and 2.5 and 2.25 Å for Zn. A bond to O is broken or made if it passes that by 0.15 Å on both sides. Coordinates are in Å from the O, the vacant site, the H or the middle of two H.", "film's_making": "The film is modelled by 6 cubic and periodic cells of 145 atoms, with no surface and no hydrogen of their own. They're fully oxidised (In at +3, Ga at +3, Sn at +4, Zn at +2), so no cation dopes them, and they have no carriers. A learned potential cooled each from a melt, at 30 K/ps from 1,900 to 700 K, at no pressure. Its cations began mixed at random, and cells so small can't show whether they would separate. 1 more of this film's cells was dropped for beginning to crystallise. r²SCAN relaxed the cells to zero pressure, though a cube keeps a shear stress, mostly of 1 to 2 GPa, and aged them: it put a vacancy (neutral, and +2) or a proton at each O, or a hydride beside each metal atom, relaxed, undid that and relaxed again, and kept forms that were over 0.04 eV lower with no O–O or metal–metal bond. A wider search can still find lower ones. A sputtered or ALD film isn't made so, and its structure may differ.", "known_errors": "A random sample of defects was repeated, across some tens of amorphous oxides of In or Sn with various other cations. At the same structures, 34 r²SCAN levels differed in VASP by 0.03 eV, and 70 formation energies by 0.05 (root mean squares; 2 and 4% of the gap). From each method's conduction edge, 136 levels lay on average 0.53 eV higher in r²SCAN than in the RPA with G₀W₀'s edge, and 0.38 higher in HSE06 (20 and 14% of G₀W₀'s gap). DD-PBE0's and HISS's differed from the RPA's by 2 and 4% of it (root mean squares), though their gaps are 19 and 23% wider. None of those was a one-electron level, or that of a hydroxyl's own search. The following tests are of the same methods in amorphous In–Ga–Zn oxides, and not in this film. At 34 sites r²SCAN's search was repeated with twice the effort and another seed. Of their 60 forms, 49 kept their energy within 0.05 eV. Seven came out lower, by up to 0.4 eV (about 30% of r²SCAN's gap), and four higher, by up to 0.75. Forms in five compositions were relaxed again in cells eight times as large, in r²SCAN at the lower cutoff and with no new search. Some bare vacancies then gave their electrons to the band, and fell by 0.4 to 1.5 eV (30% of r²SCAN's gap or more), so the small cell can hold forms that a film wouldn't. They were all three neutral ones whose filled level lay within 0.3 eV of the conduction edge, three of 13 from there to 0.7, and seven of nine at +1 within 0.6, but none of 13 deeper forms. With electrons kept at the defect, 39 levels moved by 0.05 eV (root mean square; 4% of that gap), and 81 formation energies by 0.06, but 20 others, in which more than five atoms move over 0.5 Å, by 0.18 (15%). Those tests were made before starts that rearrange the film were added at −1. With about twice the starts, that form's energy then stayed within 0.05 eV at 11 of 16 sites, fell at two, by up to 0.7 eV (about half of r²SCAN's gap), and rose at three, by up to 0.5. In cells eight times as large, 20 forms with two electrons trapped beside one H were relaxed again too. Five of the nine whose filled level lay over r²SCAN's conduction edge or within 0.3 eV of it gave them to the band, but none of 11 deeper ones. With their electrons kept, their levels moved by 0.05 eV (root mean square; 3% of r²SCAN's gap).", "lab_check": "Nothing that this method gives for defects in this film has been checked against measurements. Against six measured amorphous oxides with Sn or Mg, HSE06's gaps were on average 31% too narrow, and HISS's and DD-PBE0's 12 and 15% off (root mean squares). What follows is of the same method in oxides of In, Ga and Zn alone. We found no measured thermodynamic level or formation energy of this defect in an amorphous film, so those and their trends with composition are unchecked. In crystalline ZnO, r²SCAN makes H on an O site a shallow donor, as is observed. Five of hydrogen's harmonic wavenumbers in crystalline ZnO and In₂O₃ were 5.3% from measured ones in r²SCAN (root mean square, with the stretches' anharmonicity taken out), which just misses our bar of 5%. This defect's two were 8% low and 5% high. HSE06's gap of amorphous InGaZnO₄ is 21% under measured ones, and DD-PBE0's and HISS's are 8 to 9% over.", "cell": {"atoms": "In20 Ga10 Sn10 Zn20 O85", "side_Å": 12.18, "film's_density_g/cm³": 6.36}, "site": "cell 4, site 111 (InGa2Zn), an O that was chosen at random, apart from its cell's others", "that_O_in_the_perfect_film": {"its_metals_(and_how_many_O_each_has)": "Ga at 1.87 Å (4 O), Ga at 1.89 Å (4 O), Zn at 2.11 Å (5 O), In at 2.26 Å (6 O)", "Bader_charge_e": -1.32, "electron's_potential_energy_over_the_mean_at_O_eV": -0.44, "atoms_within_3.5_Å_xyz": "O 0.00 0.00 0.00; Ga -1.46 1.08 0.45; Ga -0.07 -1.23 -1.44; Zn 0.40 -1.52 1.41; In 1.90 0.90 -0.82; O -0.11 -2.66 -0.26; O 1.78 -0.99 -1.73; O 0.61 1.60 -2.30; O -1.20 1.20 2.31; O -2.93 0.22 -0.17; O 1.73 2.14 1.06; O -1.03 2.87 0.09; O 1.48 -0.38 2.73; Zn 0.79 1.45 2.71; O -1.24 -1.62 2.51; O -1.14 -1.53 -2.86"}, "cell's_gap_eV": {"r²SCAN": 1.27, "HSE06": 2.37, "DD-PBE0": 3.15, "HISS": 3.29, "HSE06, relaxed": 2.43}, "calculated_static_permittivity_in_the_correction": 14.9, "charges": [{"charge": "+1", "starting_structures": "28", "hydrogen_is": "H on metal", "hydrogen": [{"nearest_O_Å": 2.628, "its_metals": "Ga at 1.63 Å (3 O), Ga at 2.10 Å (4 O)", "Bader_charge_e": -0.48}], "from_the_chosen_site_Å": 0.42, "film's_change": {"furthest_move": "Ga by 0.46 Å", "bonds_made": "1 Ga–O"}, "atoms_within_3.5_Å_xyz": "H 0.00 0.00 0.00; Ga 0.18 -1.16 -1.13; Ga -1.51 1.27 0.73; Zn 0.77 -1.81 1.73; O -2.63 0.06 -0.03; In 2.38 0.90 -0.70; O 0.23 -2.66 0.01; O 0.93 1.48 -2.05; O 2.07 -1.03 -1.41; O -0.87 1.02 2.48; O -0.59 2.81 0.28; O 2.08 1.97 1.22; O -0.82 -1.61 -2.57; Zn 1.07 1.32 2.86; O -0.90 -1.78 2.76; O 1.80 -0.51 2.88", "H's_wavenumbers_cm⁻¹": [1602, 785, 659], "formation_energy_eV": {"r²SCAN": 3.56, "HSE06": 3.55, "DD-PBE0": 3.91, "HISS": 4.2, "HSE06, relaxed": 3.58}, "of_which_the_images'_correction_in_r²SCAN_eV": 0.08, "to_add_for_a_free_energy_eV": {"for its O, against 0.2 bar of O₂": {"100 °C": -0.4}, "for its H, against 0.05 bar of H₂": {"100 °C": 0.3, "250 °C": 0.42}, "note": "Those two gases can't be in equilibrium together. In H₂, water sets a far lower potential for O, which wasn't calculated."}}, {"charge": "0", "starting_structures": "6, of which 6 gave electrons to the conduction band", "no_form": "r²SCAN found none here, and the hybrids weren't tried."}, {"charge": "−1", "starting_structures": "74, of which 43 gave electrons to the conduction band, 11 went to another place or bonding and 3 trapped their charge elsewhere in the film", "hydrogen_is": "H on metal", "hydrogen": [{"nearest_O_Å": 2.57, "its_metals": "Ga at 1.60 Å (3 O)", "Bader_charge_e": -0.46}], "trapped_electrons": {"of_the_highest_filled_level": "Sn with 4 O has 29% (and gains 1.01 e)"}, "from_the_chosen_site_Å": 0.2, "film's_change": {"furthest_move": "O by 1.32 Å", "move_over_0.5_Å": "2 O, 2 Zn and 1 Ga", "bonds_broken": "1 Sn–O and 2 Zn–O", "bonds_made": "1 In–O, 1 Ga–O and 3 Zn–O"}, "atoms_within_3.5_Å_xyz": "H 0.00 0.00 0.00; Ga 0.08 -1.05 -1.20; Ga -1.77 1.48 0.60; Zn 0.79 -1.79 1.45; In 2.18 0.99 -0.90; O -0.90 1.06 2.16; O 1.96 -0.97 -1.52; O 0.12 -2.67 -0.24; O 0.66 1.47 -2.24; O -2.83 0.15 -0.06; O 1.90 2.04 1.03; O -1.07 -1.23 -2.59; O -0.84 2.97 0.05; Zn 0.94 1.35 2.69; O 1.73 -0.46 2.67; O -0.72 -1.92 2.59", "H's_wavenumbers_cm⁻¹": [1769, 743, 613], "trapped_electrons'_Kohn–Sham_level_eV": {"r²SCAN": -0.06, "HSE06": -0.6, "DD-PBE0": -1.32, "HISS": -1.1, "HSE06, relaxed": -0.79}, "formation_energy_eV": {"r²SCAN": 5.9, "HSE06": 5.55, "DD-PBE0": 5.25, "HISS": 5.64, "HSE06, relaxed": 5.5}, "of_which_the_images'_correction_in_r²SCAN_eV": 0.03, "to_add_for_a_free_energy_eV": {"for its O, against 0.2 bar of O₂": {"100 °C": -0.4}, "for its H, against 0.05 bar of H₂": {"100 °C": 0.31}, "note": "Those two gases can't be in equilibrium together. In H₂, water sets a far lower potential for O, which wasn't calculated."}}], "level_(+1/−1)_from_the_conduction_edge_eV": {"r²SCAN": 1.17, "HSE06": 1.0, "DD-PBE0": 0.67, "HISS": 0.72, "HSE06, relaxed": 0.96}, "stable_charge_at_the_conduction_edge,_before_any_hop": {"r²SCAN": "+1", "HSE06": "+1", "DD-PBE0": "+1", "HISS": "+1", "HSE06, relaxed": "+1"}, "those_methods_agree_on_it": true, "formation_energy_of_this_site's_vacancy_with_no_H,_before_any_settling_elsewhere,_by_charge_eV": {"+2": {"r²SCAN": 3.22, "HSE06": 3.38, "DD-PBE0": 4.09, "HISS": 4.6, "HSE06, relaxed": 3.42}, "0": {"r²SCAN": 4.27, "HSE06": 4.09, "DD-PBE0": 4.12, "HISS": 4.54, "HSE06, relaxed": 4.08}}, "energy_of_filling_it_from_H₂,_for_each_H,_with_electrons_at_the_conduction_edge_eV": {"from charge 0 to +1": {"r²SCAN": -0.71, "HSE06": -0.53, "DD-PBE0": -0.21, "HISS": -0.34, "HSE06, relaxed": -0.5}, "from charge +2 to +1": {"r²SCAN": 0.35, "HSE06": 0.17, "DD-PBE0": -0.19, "HISS": -0.4, "HSE06, relaxed": 0.16}}, "notes": ["At charge −1, in r²SCAN, the highest filled level lies over the conduction edge or within 0.3 eV of it, so in a larger cell the band may take its electrons.", "At charge −1, a start whose charge was trapped further off, and so doesn't count as this defect's, lay 0.8 eV lower in the search.", "At charge −1, a start in which the vacancy or its H went to another place or bonding lay 0.5 eV lower in the search.", "At charge −1, the film doesn't go back once the defect is undone, but in r²SCAN stays 0.10 eV over where it began."], "note_on_the_runs": "A run of rough relaxations has up to four, with the time of all and the steps of the longest.", "run_times": ["rough r²SCAN relaxations of a search, in our DFT code, 43 runs (145 atoms): 84 to 1,177 s each on 4 vCPUs (AMD EPYC, Intel Xeon).", "relaxations with a learned potential, and not DFT, 2 runs (145 atoms): 5 to 12 s each on one shared H100.", "r²SCAN relaxation and single point, in our DFT code, 4 runs (145 atoms): 302 to 364 s each on 8 vCPUs (AMD EPYC, Intel Xeon).", "single points in HSE06, DD-PBE0, HISS, with the search for lower states, in our DFT code, 3 runs (145 atoms): 38 to 96 s each on one H100.", "HSE06 relaxation and single point, in our DFT code, 3 runs (145 atoms): 21 to 33 s each on one H100.", "r²SCAN force constants by finite differences, in our DFT code, 3 runs (145 atoms): 140 to 295 s each on 8 vCPUs (AMD EPYC, Intel Xeon).", "the molecule O₂ in each method, in our DFT code (2 atoms): 82 s on one H200.", "the molecule H₂ in each method, in our DFT code (2 atoms): 61 s on one H200.", "single points in r²SCAN, HSE06, DD-PBE0, HISS, with the search for lower states, in our DFT code (145 atoms): 113 s on one H100.", "single points in HSE06, with the search for lower states, in our DFT code (145 atoms): 35 s on one H100."]}